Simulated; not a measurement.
{"formula": "TaMoCo6", "space_group": "P-6m2", "property": "plasma frequency and Fermi velocity", "method": {"name": "r²SCAN", "program": "The DFT code and BoltzTraP2 26.3.1", "known_error": "In our tests on 28 metals, its plasma frequencies missed the measured ones by 13% in the median and were mostly too high, most of all in the magnets Fe and FeSn, at 1.7 and 2.6 times the measured."}, "notes": ["BoltzTraP2 interpolated the bands from 476 irreducible k-points. The sums over the Fermi surface are at 300 K, without spin–orbit coupling, averaged over magnetic domains. The plasma frequency is Drude's, unscreened. All electrons are taken to have one mean free path λ, which isn't calculated. Correlations that make electrons heavier are left out.", "These are the figures of the magnetic order that is given, and can change much with that order.", "The remaining notes are on the crystal's structure and ground state.", "r²SCAN puts the magnetic metals Cr, Fe and Co too low in energy beside many of their compounds, so one that has been made can seem unstable, most of all where that element is among its competing phases.", "A non-collinear magnetic order, of which none was calculated, may be lower.", "r²SCAN can give a metal moments that are too large, or that the real one lacks, and can choose the wrong order."], "caution": "The crystal's structure or ground state is in some doubt; see the notes after the results.", "values": {"plasma_frequency_eV": 2.84, "rms_fermi_velocity_1e5_m_per_s": 2.62, "resistivity_times_mean_free_path_1e-16_ohm_m2": 18.3, "lowest_plasma_frequency_eV": 2.57, "highest_plasma_frequency_eV": 2.96, "resistivity_times_mean_free_path_along_best_axis_1e-16_ohm_m2": 17.1, "resistivity_times_mean_free_path_along_worst_axis_1e-16_ohm_m2": 21.3}, "structure": {"cell": {"a": 5.104, "c": 4.172}, "sites": [["Ta", "1a", 0, 0, 0], ["Mo", "1d", "1/3", "2/3", 0.5], ["Co", "3j", 0.5037, 0.4963, 0], ["Co", "3k", 0.8259, 0.1741, 0.5]], "relaxed_in": "r²SCAN", "starting_structure": "a calculated one from the Materials Project"}, "ground_state": {"method": "r²SCAN", "program": "dft", "energy_above_hull_meV_per_atom": 73, "magnetic_order": "antiferromagnetic"}, "notes_on_the_results": {"notes": ["The plasma frequency is 2.96 eV in the ab plane and 2.57 along c, with a root mean square of 2.84. On their own k-mesh, these sums have 0.53 states per eV and atom at the Fermi level.", "The resistivity times λ is 17.1 × 10⁻¹⁶ Ω m² in the ab plane and 21.3 along c, with a harmonic mean of 18.3.", "The remaining notes are on the crystal's structure and ground state.", "Learned potentials relaxed some other structures of this formula and put them higher, and DFT didn't calculate them, so one may still be lower.", "In its magnetic order, a distortion shifts atoms by up to 0.04 Å, which is averaged out in the structure that is given."]}, "run_times": {"this_property": ["r²SCAN single point with band energies, 6 runs (16 atoms, 600 k-points, spin-polarised): from 62 s (bands at 80 k-points) to 2.2 min (bands at 320 k-points) on 16 vCPUs (AMD EPYC), summing to 10 min.", "BoltzTraP2, band interpolation and Boltzmann transport, 3 runs (16 atoms): from 6 s (22 bands, 80 irreducible k-points) to 7 s (24 bands, 476 irreducible k-points) on 4 vCPUs (AMD EPYC), summing to 19 s.", "Together these used 2.7 vCPU-hours."]}}